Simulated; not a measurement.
{"material": "amorphous SiO₂/largely crystalline HfO₂ with an oxide layer of 75% Ta and 25% Ca", "family": "dipole layers between amorphous silica and largely crystalline hafnia", "design": {"dopant": "Ca", "codopant": "Ta", "share": 75}, "added_cations_1e14_per_cm2": {"Ca": 1.81, "Ta": 5.44}, "method": "Learned potentials made this structure. NEP89 quenched the two films, and PET-MAD relaxed them, and then, with every mass set to 25 u, melted the middle of the stack at 5000 K, held it at 3200 K for 4.5 ps, cooled it to 1400 K in 9 ps and then to 100 K, and relaxed it. r²SCAN at 500 eV (PAW, Γ point, dipole correction) then relaxed it for up to 12 steps, towards 0.12 eV/Å. Atoms tagged 0 stayed where the potentials put them, and those tagged 2 moved as one body. The undoped stacks' and crystalline oxides' values were calculated beforehand in the DFT code, with the same PAW files. A threshold shift is the vacuum step of a blank, which is the same stack with a layer of HfO₂, less this stack's.", "check_against_measurements": "This method missed its check: for six elements, differences between mean shifts were 0.32 V off, where 0.25 was allowed and predicting no change gives 0.44. That supports a large change's direction, and not its size. The other quantities are unchecked. No measured shift was compared for Ca.", "limits": "There is no silicon channel, gate metal or fixed charge, and the layer was put at the interface by hand. The potentials have no explicit long-range electrostatics. PET-MAD's energies favour large dipoles more than r²SCAN's do, so it probably exaggerates differences between layers. The slab's free faces can set its gap. The melt's height is fixed by an assumed volume for each oxide, which the added thickness mostly repeats.", "note": "This is one small glass. Its step scatters from glass to glass by 0.6 to 1.2 V, depending on the layer, so only the mean of many is a prediction. A state's shares are as the DFT code divides it among the atoms, and another division would give other shares.", "zero_of_the_shifts": "The blank only adds HfO₂ to HfO₂, which should shift nothing, yet its vacuum step lies 0.26 ± 0.05 V from that of the stack with no layer, for an unknown cause. So the zero of these shifts is unsure by about that much, and those from the blank were mostly more negative than the measured ones.", "threshold_shift_of_all_cells_V": {"mean": -0.268, "standard_error": 0.07, "cells": 128, "mean_from_the_stack_with_no_layer": -0.003}, "r2SCAN": {"vacuum_step_hafnia_less_silica_eV": -2.198, "slab_gap_eV": 2.659, "highest_filled_state_shares": {"O": 0.94, "Si": 0.05, "Hf": 0.0, "Ca": 0.01, "Ta": 0.0}, "lowest_empty_state_shares": {"O": 0.37, "Si": 0.0, "Hf": 0.13, "Ca": 0.0, "Ta": 0.5}, "threshold_shift_V": 0.508, "largest_force_left_eV_per_angstrom": 0.104, "dopants": {"Ca": {"effective_coordination_number": 4.25, "oxygen_bond_angstrom": 2.356, "share_of_its_oxygens_on_Si": 0.7, "share_of_its_oxygens_on_Hf": 0.5}, "Ta": {"effective_coordination_number": 5.22, "oxygen_bond_angstrom": 1.948, "share_of_its_oxygens_on_Si": 0.08, "share_of_its_oxygens_on_Hf": 0.71}}, "Si_O_Si_bridges": 45, "oxygens_on_one_Si": 6, "O_O_bonds": 0}, "structure_from_the_learned_potentials": {"cell_angstrom": [10.5, 10.5, 29.0], "elements": "O O O O O O O O O Si O O Si Si O Si Si Si O O O O O O O Si O O O O O Si O O O O O O O O O O Si Si Si O Si O O O Si O O O Si Si O O Si Si Si O Si O Si Si O O Si O Si Si O Hf O O O O O O O Hf Hf O O O Hf Hf O Hf O O O Hf Hf O Hf O O O Hf O O O O O O Hf O O O O Hf O O Hf O Hf Hf O O O O Hf O Hf O O O O O Hf O Hf Hf O Hf Hf O Hf O Hf O O O O O Ca O Ta O O O O Ta O O Ta O O Ta O Ta Ta O O O O Ca", "tags": "1001000100101011101011011101100011011110001100100000001011101111101100002221211212211121211222111111121212112122211111221221121112222212212221221111111111111111111111111", "positions_angstrom": [[2.42, 2.636, 10.037], [7.977, 2.748, 6.675], [0.426, 9.484, 7.257], [2.354, 6.948, 12.115], [2.584, 2.646, 5.547], [4.185, 0.449, 6.009], [9.515, 9.741, 5.071], [1.683, 5.812, 9.74], [2.039, 4.202, 7.574], [7.746, 1.691, 7.87], [10.491, 9.813, 12.0], [6.371, 1.012, 7.414], [2.595, 1.202, 9.268], [0.568, 9.525, 5.631], [9.709, 5.023, 16.699], [5.363, 5.227, 9.525], [1.413, 5.873, 11.33], [9.56, 9.828, 8.045], [6.276, 10.122, 10.18], [1.297, 8.131, 5.134], [8.584, 6.119, 9.924], [4.127, 0.742, 9.398], [8.597, 4.931, 5.434], [8.425, 8.145, 11.648], [7.482, 1.989, 9.461], [2.286, 2.898, 11.646], [0.085, 3.268, 6.046], [8.057, 5.64, 12.523], [5.842, 6.385, 10.475], [8.351, 9.051, 7.29], [9.152, 0.88, 7.875], [5.559, 10.349, 6.667], [3.728, 2.831, 12.409], [10.421, 6.393, 11.667], [2.138, 6.81, 7.309], [1.623, 0.178, 10.094], [9.552, 9.367, 9.588], [6.106, 1.829, 11.719], [1.606, 4.348, 11.91], [9.245, 4.48, 8.017], [2.243, 1.184, 7.7], [7.773, 6.522, 7.385], [8.841, 6.549, 11.434], [2.546, 8.216, 13.121], [9.147, 3.828, 6.509], [1.614, 5.299, 5.251], [5.224, 3.188, 11.882], [8.038, 7.598, 5.048], [1.598, 0.23, 5.298], [6.657, 4.666, 8.644], [1.607, 3.85, 6.055], [4.051, 5.562, 8.567], [10.165, 6.702, 6.414], [6.602, 9.758, 5.527], [6.994, 0.998, 10.653], [1.216, 6.734, 5.974], [4.049, 8.147, 13.702], [2.487, 3.744, 17.851], [4.828, 9.753, 9.432], [2.69, 1.112, 6.13], [6.925, 5.246, 13.617], [2.45, 9.701, 12.485], [9.155, 9.54, 11.141], [4.106, 8.714, 10.34], [1.375, 0.101, 11.699], [8.066, 5.465, 8.565], [5.007, 3.936, 10.494], [8.266, 0.356, 11.444], [8.619, 6.443, 6.012], [5.19, 9.317, 7.898], [2.451, 5.576, 8.322], [8.099, 9.102, 5.678], [5.524, 3.997, 22.135], [4.054, 7.498, 23.522], [2.759, 2.251, 23.897], [4.474, 0.713, 18.033], [5.201, 9.247, 23.948], [9.354, 6.146, 19.82], [8.572, 7.278, 15.435], [8.054, 3.999, 21.945], [1.539, 5.895, 20.354], [6.641, 5.747, 22.426], [1.39, 2.25, 22.422], [9.343, 1.902, 19.851], [1.62, 2.152, 20.268], [6.845, 5.536, 20.321], [1.391, 9.249, 22.42], [4.828, 7.313, 15.382], [10.452, 2.247, 23.949], [3.07, 0.468, 16.474], [9.809, 9.445, 15.369], [2.76, 9.252, 23.895], [2.758, 5.754, 23.896], [4.054, 0.497, 23.525], [8.739, 4.19, 19.918], [6.082, 6.163, 16.539], [3.686, 7.379, 19.949], [5.206, 3.668, 17.311], [0.044, 2.614, 16.852], [8.025, 0.698, 15.689], [5.3, 9.352, 18.07], [2.804, 7.499, 21.938], [7.199, 10.178, 18.066], [5.199, 5.747, 23.948], [8.031, 7.454, 17.799], [8.008, 5.75, 23.901], [6.882, 2.658, 20.192], [8.036, 9.183, 16.439], [0.274, 4.0, 22.136], [6.883, 9.289, 20.379], [0.275, 7.5, 22.135], [10.452, 9.249, 23.948], [9.305, 7.499, 23.528], [1.845, 3.731, 15.255], [1.43, 9.041, 20.332], [5.644, 3.954, 19.303], [3.697, 5.65, 15.723], [3.295, 0.809, 19.788], [4.053, 3.997, 23.526], [8.054, 0.499, 21.943], [4.101, 2.674, 19.876], [8.01, 2.251, 23.902], [8.056, 7.498, 21.943], [2.426, 4.138, 19.831], [2.462, 7.381, 18.528], [6.642, 2.249, 22.428], [0.173, 3.866, 19.159], [3.826, 9.107, 16.551], [1.955, 0.846, 18.194], [2.804, 0.5, 21.939], [5.526, 0.499, 22.135], [9.307, 0.498, 23.526], [0.275, 0.499, 22.131], [1.389, 5.751, 22.422], [0.574, 7.55, 19.337], [5.201, 2.248, 23.952], [6.642, 9.249, 22.425], [8.364, 0.049, 19.714], [5.528, 7.498, 22.134], [9.304, 3.998, 23.529], [8.01, 9.252, 23.9], [7.628, 7.411, 19.794], [2.802, 3.999, 21.941], [10.451, 5.749, 23.95], [9.747, 2.503, 14.542], [6.184, 8.794, 16.049], [0.322, 7.59, 17.197], [6.49, 2.471, 15.64], [5.544, 7.536, 18.978], [0.041, 4.092, 15.297], [1.323, 0.572, 15.507], [7.63, 4.429, 18.185], [9.771, 0.476, 17.769], [6.019, 6.552, 13.883], [0.031, 7.542, 15.404], [4.109, 9.444, 19.813], [9.324, 8.85, 19.649], [9.99, 0.978, 15.784], [1.406, 1.648, 12.237], [1.529, 8.126, 14.395], [7.853, 5.788, 16.736], [6.002, 3.973, 13.114], [3.512, 3.88, 16.325], [0.337, 2.001, 18.661], [4.118, 5.305, 19.774], [7.607, 4.634, 15.006], [4.022, 2.085, 15.618], [0.162, 5.809, 14.478], [5.567, 7.987, 11.788]]}, "structure_after_r2SCAN": {"cell_angstrom": [10.5, 10.5, 29.0], "elements": "O O O O O O O O O Si O O Si Si O Si Si Si O O O O O O O Si O O O O O Si O O O O O O O O O O Si Si Si O Si O O O Si O O O Si Si O O Si Si Si O Si O Si Si O O Si O Si Si O Hf O O O O O O O Hf Hf O O O Hf Hf O Hf O O O Hf Hf O Hf O O O Hf O O O O O O Hf O O O O Hf O O Hf O Hf Hf O O O O Hf O Hf O O O O O Hf O Hf Hf O Hf Hf O Hf O Hf O O O O O Ca O Ta O O O O Ta O O Ta O O Ta O Ta Ta O O O O Ca", "tags": "1001000100101011101011011101100011011110001100100000001011101111101100002221211212211121211222111111121212112122211111221221121112222212212221221111111111111111111111111", "positions_angstrom": [[2.419, 2.646, 10.022], [7.977, 2.748, 6.675], [0.426, 9.484, 7.257], [2.446, 6.95, 12.0], [2.584, 2.646, 5.547], [4.185, 0.449, 6.009], [9.515, 9.741, 5.071], [1.661, 5.779, 9.714], [2.039, 4.202, 7.574], [7.746, 1.691, 7.87], [10.504, 9.826, 12.002], [6.371, 1.012, 7.414], [2.587, 1.211, 9.26], [0.568, 9.525, 5.631], [9.83, 5.007, 16.452], [5.356, 5.206, 9.513], [1.45, 5.883, 11.301], [9.56, 9.828, 8.045], [6.294, 10.116, 10.14], [1.297, 8.131, 5.134], [8.637, 6.187, 9.86], [4.108, 0.723, 9.427], [8.597, 4.931, 5.434], [8.447, 8.14, 11.648], [7.49, 1.991, 9.466], [2.276, 2.908, 11.623], [0.085, 3.268, 6.046], [8.154, 5.545, 12.374], [5.867, 6.312, 10.504], [8.351, 9.051, 7.29], [9.152, 0.88, 7.875], [5.559, 10.349, 6.667], [3.722, 2.831, 12.38], [10.482, 6.476, 11.616], [2.138, 6.81, 7.309], [1.575, 0.209, 10.058], [9.549, 9.371, 9.591], [6.086, 1.791, 11.704], [1.608, 4.362, 11.902], [9.245, 4.48, 8.017], [2.243, 1.184, 7.7], [7.773, 6.522, 7.385], [8.905, 6.563, 11.372], [2.696, 8.246, 12.946], [9.147, 3.828, 6.509], [1.614, 5.299, 5.251], [5.207, 3.157, 11.816], [8.038, 7.598, 5.048], [1.598, 0.23, 5.298], [6.657, 4.666, 8.644], [1.607, 3.85, 6.055], [4.051, 5.562, 8.567], [10.165, 6.702, 6.414], [6.602, 9.758, 5.527], [7.001, 0.984, 10.638], [1.216, 6.734, 5.974], [4.209, 8.196, 13.49], [2.638, 3.753, 17.575], [4.826, 9.746, 9.428], [2.69, 1.112, 6.13], [6.989, 5.223, 13.439], [2.506, 9.746, 12.379], [9.17, 9.545, 11.144], [4.157, 8.679, 10.34], [1.373, 0.128, 11.664], [8.066, 5.465, 8.565], [4.989, 3.88, 10.425], [8.252, 0.34, 11.462], [8.619, 6.443, 6.012], [5.19, 9.317, 7.898], [2.451, 5.576, 8.322], [8.099, 9.102, 5.678], [5.706, 4.026, 21.864], [4.237, 7.526, 23.251], [2.941, 2.28, 23.626], [4.596, 0.727, 17.739], [5.383, 9.276, 23.676], [9.508, 6.162, 19.559], [8.694, 7.252, 15.189], [8.236, 4.028, 21.674], [1.728, 5.929, 20.082], [6.823, 5.776, 22.154], [1.572, 2.279, 22.151], [9.485, 1.925, 19.572], [1.774, 2.171, 19.992], [6.997, 5.563, 20.057], [1.574, 9.278, 22.149], [4.93, 7.307, 15.167], [10.634, 2.276, 23.678], [3.169, 0.455, 16.183], [9.913, 9.432, 15.079], [2.942, 9.281, 23.624], [2.94, 5.782, 23.625], [4.236, 0.526, 23.254], [8.895, 4.209, 19.644], [6.192, 6.181, 16.343], [3.821, 7.399, 19.662], [5.347, 3.638, 17.016], [0.174, 2.606, 16.578], [8.14, 0.672, 15.426], [5.431, 9.384, 17.786], [2.986, 7.528, 21.666], [7.343, 10.17, 17.795], [5.381, 5.776, 23.676], [8.164, 7.445, 17.552], [8.191, 5.779, 23.63], [7.036, 2.694, 19.926], [8.164, 9.15, 16.175], [0.456, 4.029, 21.864], [7.048, 9.321, 20.117], [0.457, 7.528, 21.863], [10.635, 9.278, 23.676], [9.487, 7.528, 23.256], [1.957, 3.717, 15.008], [1.595, 9.054, 20.062], [5.8, 3.972, 19.002], [3.86, 5.593, 15.394], [3.434, 0.827, 19.493], [4.235, 4.025, 23.254], [8.237, 0.528, 21.672], [4.253, 2.692, 19.585], [8.193, 2.28, 23.631], [8.238, 7.527, 21.672], [2.592, 4.16, 19.541], [2.608, 7.399, 18.23], [6.824, 2.278, 22.156], [0.331, 3.888, 18.886], [3.949, 9.108, 16.29], [2.076, 0.843, 17.918], [2.986, 0.528, 21.668], [5.708, 0.528, 21.864], [9.489, 0.526, 23.255], [0.458, 0.528, 21.86], [1.572, 5.779, 22.15], [0.715, 7.57, 19.078], [5.383, 2.277, 23.681], [6.824, 9.277, 22.154], [8.518, 0.068, 19.418], [5.71, 7.527, 21.863], [9.486, 4.027, 23.258], [8.192, 9.28, 23.629], [7.763, 7.44, 19.524], [2.984, 4.028, 21.67], [10.634, 5.778, 23.679], [9.822, 2.51, 14.298], [6.315, 8.78, 15.795], [0.406, 7.642, 16.967], [6.605, 2.424, 15.301], [5.684, 7.58, 18.716], [0.154, 4.092, 15.036], [1.423, 0.55, 15.237], [7.762, 4.434, 17.936], [9.903, 0.491, 17.503], [6.142, 6.561, 13.691], [0.165, 7.558, 15.17], [4.244, 9.47, 19.536], [9.474, 8.87, 19.365], [10.089, 0.977, 15.516], [1.392, 1.667, 12.22], [1.725, 8.122, 14.259], [7.973, 5.788, 16.482], [6.018, 3.958, 13.021], [3.652, 3.849, 16.032], [0.484, 2.026, 18.386], [4.278, 5.32, 19.465], [7.691, 4.612, 14.811], [4.136, 2.052, 15.332], [0.298, 5.82, 14.251], [5.743, 8.028, 11.69]]}, "run_times": ["melt and quench of 2 cells with the learned potential PET-MAD, 64 runs (169 atoms): 2,121 to 4,996 s each on 4 vCPUs (AMD EPYC, Intel Xeon).", "r²SCAN relaxation, 128 runs (169 atoms): 104 to 1,045 s each on 16 vCPUs (AMD EPYC, Intel Xeon).", "HSE06 single point, 4 runs (169 atoms): 406 to 755 s each on 16 vCPUs (AMD EPYC)."]}